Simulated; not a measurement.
{"formula": "Ca2Au3Zn4Sn", "space_group": "P-4m2", "property": "relaxed structure and formation energy", "method": {"name": "r²SCAN", "program": "our DFT code", "known_error": "On alloys and other crystals with few anions or none in our tests, it missed measured formation enthalpies by 0.05 eV per atom and volumes by 1.5% on average. Its competing phases and elements may have used any of our builds. Put on one zero, their energies agreed within 0.13 meV per atom in nine of ten, but about one magnetic run in fifty ended in another state."}, "notes": ["A learned potential took the relaxation's first steps, and DFT finished it. No distortion of lower symmetry was looked for, except any that an order of spins or orbitals brings, so the crystal may be unstable against one.", "The values with spin–orbit coupling rest on a further run, with no atom moved. All the others leave it out. In our tests on six compounds, our DFT code and VASP differed by 0.01 eV per atom on average in the coupling's effect on the formation energy.", "The hull is built from a list of measured and predicted phases of these elements, in the same method. Most of those were relaxed by a learned potential and then loosely by DFT, which in a few left the potential's cell as it was.", "In our tests the cohesive energies of 22 transition metals missed by 0.4 eV per atom on average, and a compound carries its elements' errors in proportion.", "The states at the Fermi level are averaged over about 0.1 eV.", "A label such as Au1 counts that element's sites, in the structure's order.", "The formation energy is relative to fcc Ca, fcc Au, hcp Zn and grey Sn.", "Our list of phases has no other structure of this formula, so none was compared.", "r²SCAN puts grey tin, the reference for Sn, about 0.1 eV per atom too far below white tin, the metal (against the real difference in Mehl et al., arXiv:2010.07168). So a metal's formation energy can be about 0.1 eV too high for each Sn atom, as our fit to measured intermetallics also finds, with a wide scatter. That changes its energy above the hull only where elemental Sn is a competing phase."], "values": {"formation_energy_eV_per_atom": -0.486, "energy_above_hull_meV_per_atom": 62, "cohesive_energy_eV_per_atom": 2.84, "band_gap_eV": 0.0, "states_at_fermi_level_per_eV_per_atom": 0.41, "unenhanced_sommerfeld_coefficient_mJ_per_K2_per_mol_of_atoms": 0.96, "density_g_per_cm3": 8.53, "volume_Å3_per_atom": 20.46, "magnetic_order": "none", "formation_energy_with_spin_orbit_eV_per_atom": -0.498, "band_gap_with_spin_orbit_eV": 0.0, "states_at_fermi_level_with_spin_orbit_per_eV_per_atom": 0.41, "dimensions_of_bonding": 3, "is_polar": false, "nearest_neighbours_Å": {"Au–Zn": 2.5, "Zn–Sn": 2.69, "Ca–Zn": 3.26}, "neighbours": {"Ca": "8 Zn (4 at 3.26 and 4 at 3.48 Å), 6 Au (4 at 3.27 and 2 at 3.57 Å) and 2 Sn at 3.57 Å", "Au1": "4 Zn at 2.69 Å, 4 Sn at 3.02 Å and 4 Ca at 3.57 Å [distorted cuboctahedron]", "Au2": "5 Zn (1 at 2.50 and 4 at 2.60 Å) and 4 Ca at 3.27 Å", "Zn1 and Zn2": "4 Au at 2.60 Å, 4 Zn at 3.02 Å and 4 Ca at 3.48 Å [distorted cuboctahedron]", "Zn3": "3 Au (1 at 2.50 and 2 at 2.69 Å), 2 Sn at 2.69 Å and 4 Ca at 3.26 Å", "Sn": "4 Zn at 2.69 Å, 4 Au at 3.02 Å and 4 Ca at 3.57 Å [distorted cuboctahedron]"}, "lowest_mixture_of_other_formulas": [{"formula": "CaAu2Zn4", "space_group": "P4_2/mnm", "share_of_atoms": 0.7, "formation_energy_eV_per_atom": -0.439, "structure_is_from": "Alexandria"}, {"formula": "CaAuSn", "space_group": "Pnma", "share_of_atoms": 0.3, "formation_energy_eV_per_atom": -0.802, "structure_is_from": "the Materials Project"}], "energy_above_that_mixture_meV_per_atom": 62}, "structure": {"cell": {"a": 4.269, "c": 11.227}, "sites": [["Ca", "2g", 0, 0.5, 0.2552], ["Au", "1a", 0, 0, 0], ["Au", "2g", 0, 0.5, 0.6323], ["Zn", "1c", 0.5, 0.5, 0.5], ["Zn", "1d", 0, 0, 0.5], ["Zn", "2g", 0, 0.5, 0.8546], ["Sn", "1b", 0.5, 0.5, 0]], "relaxed_in": "r²SCAN", "before_relaxation": {"source": "a calculated one from the Alexandria database", "space_group": "P-4m2", "cell": {"a": 4.273, "c": 11.593}, "sites": [["Ca", "2g", 0, 0.5, 0.2559], ["Au", "1a", 0, 0, 0], ["Au", "2g", 0, 0.5, 0.6356], ["Zn", "1c", 0.5, 0.5, 0.5], ["Zn", "1d", 0, 0, 0.5], ["Zn", "2g", 0, 0.5, 0.8537], ["Sn", "1b", 0.5, 0.5, 0]]}}, "notes_on_the_results": {"notes": ["No lower state came from starting with parallel spins."]}, "run_times": {"relaxation_and_ground_state": ["The learned potential PET-MAD, first guess at the structure, which DFT may not use (10 atoms): 17 s on 4 vCPUs (AMD EPYC).", "Our DFT code, r²SCAN single point, 5 runs (10 atoms): from 14 s (144 k-points, light settings) to 24 s (384 k-points) on 4 vCPUs (AMD EPYC), summing to 96 s.", "Our DFT code, r²SCAN relaxation, 2 runs (10 atoms, 5 steps): 12 s (196 k-points) and 16 s (384 k-points) on 16 vCPUs (AMD EPYC).", "Our DFT code, r²SCAN single point with band energies (10 atoms, 256 k-points, bands at 121 k-points): 18 s on 16 vCPUs (AMD EPYC).", "Our DFT code, r²SCAN single point with density of states (10 atoms, 147 k-points, 1,176-point k-mesh for the density of states): 13 s on 16 vCPUs (AMD EPYC).", "Our DFT code, r²SCAN+SOC single point with density of states (10 atoms, 147 k-points, 1,176-point k-mesh for the density of states): 46 s on 16 vCPUs (AMD EPYC).", "Together these used 36 vCPU-minutes."]}}